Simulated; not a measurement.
{"material": "amorphous Si₀.₉B₀.₁O₀.₇₈N₀.₇₈ on 4H-SiC", "family": "amorphous insulators on GaN and silicon carbide", "design": {"channel": "4H-SiC", "host": "Si", "guest": "B", "share": 0.1, "nitrogen": 0.5}, "what": "one periodic stack of amorphous Si₀.₉B₀.₁O₀.₇₈N₀.₇₈ and 4H-SiC(0001), with two interfaces", "formula": "B5C120H24N43O43Si164", "method": "Quenched from the melt with the learned potential PET-MAD, and partly relaxed in r²SCAN with the channel's inner planes held. The barriers use this stack's line-up, HSE06 edges for the channel, and dielectric-dependent PBE0 edges for the vibrating glass. The channel is two mirrored halves, whose backs are capped with hydrogen and face each other across a gap.", "check_against_measurements": {"summary": "Barriers for holes were compared with 18 photoemission values from three groups, mostly of simple oxides on GaN. A change of insulator within one group's values was 0.63 eV off, against 1.03 eV for predicting no change, but among the metal oxides alone it was hardly better than predicting no change. Barriers for electrons failed the same check (1.6 eV off, no better than no change), and oxynitrides, the interface's own dipole and the other properties are unchecked.", "properties": {"barrier for holes": {"bar": "missed, with an error in a change of 0.63 eV, where 0.5 was allowed and predicting no change gives 1.03", "least_change_taken_as_resolved": "0.65 eV"}}, "failed": {"barrier for electrons": "an error in a change of 1.63 eV, against a bar of 0.50 and 1.60 for predicting no change"}}, "known_limit": "Against 12 measured cases on GaN and SiC, ten of this method's conduction edges were within about 0.8 eV, as often high as low. MgO's was about 3 eV too low, and that of an oxide of Al and Ti 1.5 eV too high. So a change in the barrier for electrons between insulators was no better than predicting none.", "caveats": ["By our own rule, a cell is partly crystallised if its cations' strongest Bragg peak is over half a perfect crystal's. Glassy ones have 0.15 to 0.4 of it, and some lie between.", "The hybrid's gaps of these glasses can miss those of real films by about 2 eV either way. Silica's is 9.9 eV against a measured 8.9 (Afanas'ev and Stesmans, 2000), and MgO's barriers on GaN are 2.3 eV for holes and 0.1 for electrons, against a measured 1.2 and 2.8 (Supardan and colleagues, 2019)."], "against_photoemission": "This very pair wasn't compared. In the check's SiO₂ on 4H-SiC, the insulator's conduction edge over the channel's valence edge is 0.13 eV above one group's measured value, and the barrier for holes is 0.88 eV above one group's measured value. Nitrogen moves the valence edge, and this design may miss by another amount.", "quench_ps": 13.8, "partly_crystallised": false, "strongest_bragg_peak_of_the_cations": 0.226, "barriers_ev": {"electrons": 1.675, "holes": 1.182}, "r2scan_gap_at_one_k_point_ev": 0.014, "largest_force_left_ev_angstrom": 0.094, "structure_from_learned_potential": {"lattice_angstrom": [[9.228, 5.328, 0.0], [-9.228, 5.328, 0.0], [0.0, 0.0, 48.426]], "sites_fractional": [["Si", 0.0002, 0.5101, 0.5655], ["Si", 0.1795, 0.8413, 0.5678], ["Si", 0.9949, 0.0012, 0.5661], ["Si", 0.1653, 0.3349, 0.5654], ["Si", 0.3279, 0.6615, 0.5669], ["Si", 0.3261, 0.1705, 0.5658], ["Si", 0.5002, 0.5039, 0.5676], ["Si", 0.6689, 0.8281, 0.5657], ["Si", 0.5, 0.006, 0.5648], ["Si", 0.6725, 0.3401, 0.5649], ["Si", 0.8289, 0.6666, 0.5669], ["Si", 0.8302, 0.1646, 0.5634], ["C", 0.1691, 0.6714, 0.5523], ["C", 0.3352, 0.0075, 0.553], ["C", 0.1612, 0.167, 0.5517], ["C", 0.3323, 0.4998, 0.5531], ["C", 0.4985, 0.8338, 0.5552], ["C", 0.499, 0.3344, 0.5544], ["C", 0.6647, 0.6642, 0.5516], ["C", 0.8305, 0.9991, 0.5517], ["C", 0.6658, 0.1689, 0.5517], ["C", 0.8342, 0.5052, 0.5517], ["C", 0.0033, 0.8355, 0.5555], ["C", 0.9979, 0.3372, 0.5539], ["Si", 0.1669, 0.6676, 0.5139], ["Si", 0.3332, 0.0011, 0.5139], ["Si", 0.1656, 0.1665, 0.5135], ["Si", 0.3335, 0.5001, 0.5142], ["Si", 0.4995, 0.8329, 0.5146], ["Si", 0.4998, 0.334, 0.5146], ["Si", 0.6663, 0.6658, 0.5137], ["Si", 0.833, 0.9993, 0.5134], ["Si", 0.6662, 0.167, 0.5132], ["Si", 0.8335, 0.5014, 0.5135], ["Si", 0.0007, 0.8333, 0.5151], ["Si", 0.9999, 0.3344, 0.5141], ["C", 0.1667, 0.5, 0.501], ["C", 0.3333, 0.8333, 0.501], ["C", 0.1667, 1.0, 0.501], ["C", 0.3333, 0.3333, 0.501], ["C", 0.5, 0.6667, 0.501], ["C", 0.5, 0.1667, 0.501], ["C", 0.6667, 0.5, 0.501], ["C", 0.8333, 0.8333, 0.501], ["C", 0.6667, 1.0, 0.501], ["C", 0.8333, 0.3333, 0.501], ["C", 0.0, 0.6667, 0.501], ["C", 0.0, 0.1667, 0.501], ["Si", 0.1667, 0.5, 0.4619], ["Si", 0.3333, 0.8333, 0.4619], ["Si", 0.1667, 1.0, 0.4619], ["Si", 0.3333, 0.3333, 0.4619], ["Si", 0.5, 0.6667, 0.4619], ["Si", 0.5, 0.1667, 0.4619], ["Si", 0.6667, 0.5, 0.4619], ["Si", 0.8333, 0.8333, 0.4619], ["Si", 0.6667, 1.0, 0.4619], ["Si", 0.8333, 0.3333, 0.4619], ["Si", 0.0, 0.6667, 0.4619], ["Si", 0.0, 0.1667, 0.4619], ["C", 0.1667, 0.6667, 0.4489], ["C", 0.3333, 0.0, 0.4489], ["C", 0.1667, 0.1667, 0.4489], ["C", 0.3333, 0.5, 0.4489], ["C", 0.5, 0.8333, 0.4489], ["C", 0.5, 0.3333, 0.4489], ["C", 0.6667, 0.6667, 0.4489], ["C", 0.8333, 0.0, 0.4489], ["C", 0.6667, 0.1667, 0.4489], ["C", 0.8333, 0.5, 0.4489], ["C", 0.0, 0.8333, 0.4489], ["C", 0.0, 0.3333, 0.4489], ["Si", 0.1667, 0.6667, 0.4099], ["Si", 0.3333, 0.0, 0.4099], ["Si", 0.1667, 0.1667, 0.4099], ["Si", 0.3333, 0.5, 0.4099], ["Si", 0.5, 0.8333, 0.4099], ["Si", 0.5, 0.3333, 0.4099], ["Si", 0.6667, 0.6667, 0.4099], ["Si", 0.8333, 0.0, 0.4099], ["Si", 0.6667, 0.1667, 0.4099], ["Si", 0.8333, 0.5, 0.4099], ["Si", 0.0, 0.8333, 0.4099], ["Si", 0.0, 0.3333, 0.4099], ["C", 1.0, 0.5, 0.397], ["C", 0.1667, 0.8333, 0.397], ["C", 0.0, 0.0, 0.397], ["C", 0.1667, 0.3333, 0.397], ["C", 0.3333, 0.6667, 0.397], ["C", 0.3333, 0.1667, 0.397], ["C", 0.5, 0.5, 0.397], ["C", 0.6667, 0.8333, 0.397], ["C", 0.5, 1.0, 0.397], ["C", 0.6667, 0.3333, 0.397], ["C", 0.8333, 0.6667, 0.397], ["C", 0.8333, 0.1667, 0.397], ["Si", 1.0, 0.5, 0.3579], ["Si", 0.1667, 0.8333, 0.3579], ["Si", 0.0, 0.0, 0.3579], ["Si", 0.1667, 0.3333, 0.3579], ["Si", 0.3333, 0.6667, 0.3579], ["Si", 0.3333, 0.1667, 0.3579], ["Si", 0.5, 0.5, 0.3579], ["Si", 0.6667, 0.8333, 0.3579], ["Si", 0.5, 1.0, 0.3579], ["Si", 0.6667, 0.3333, 0.3579], ["Si", 0.8333, 0.6667, 0.3579], ["Si", 0.8333, 0.1667, 0.3579], ["C", 0.1667, 0.6667, 0.3449], ["C", 0.3333, 0.0, 0.3449], ["C", 0.1667, 0.1667, 0.3449], ["C", 0.3333, 0.5, 0.3449], ["C", 0.5, 0.8333, 0.3449], ["C", 0.5, 0.3333, 0.3449], ["C", 0.6667, 0.6667, 0.3449], ["C", 0.8333, 0.0, 0.3449], ["C", 0.6667, 0.1667, 0.3449], ["C", 0.8333, 0.5, 0.3449], ["C", 0.0, 0.8333, 0.3449], ["C", 0.0, 0.3333, 0.3449], ["H", 0.1667, 0.6667, 0.3228], ["H", 0.3333, 0.0, 0.3228], ["H", 0.1667, 0.1667, 0.3228], ["H", 0.3333, 0.5, 0.3228], ["H", 0.5, 0.8333, 0.3228], ["H", 0.5, 0.3333, 0.3228], ["H", 0.6667, 0.6667, 0.3228], ["H", 0.8333, 0.0, 0.3228], ["H", 0.6667, 0.1667, 0.3228], ["H", 0.8333, 0.5, 0.3228], ["H", 0.0, 0.8333, 0.3228], ["H", 0.0, 0.3333, 0.3228], ["Si", 0.0028, 0.5088, 0.0019], ["Si", 0.1657, 0.8354, 0.9982], ["Si", 0.994, 0.0025, 0.9996], ["Si", 0.1689, 0.3361, 0.9992], ["Si", 0.3286, 0.6674, 0.9997], ["Si", 0.3304, 0.1672, 0.0], ["Si", 0.4936, 0.506, 0.9981], ["Si", 0.6742, 0.8362, 0.9984], ["Si", 0.5077, 0.0129, 0.995], ["Si", 0.6754, 0.3615, 0.0011], ["Si", 0.8151, 0.6459, 0.0003], ["Si", 0.8364, 0.1764, 0.0026], ["C", 0.1678, 0.6723, 0.0142], ["C", 0.3367, 0.0037, 0.0114], ["C", 0.1632, 0.1664, 0.0132], ["C", 0.3309, 0.5025, 0.0136], ["C", 0.5026, 0.8396, 0.0098], ["C", 0.4967, 0.3385, 0.0118], ["C", 0.6608, 0.6641, 0.0132], ["C", 0.8336, 0.0063, 0.014], ["C", 0.6669, 0.1788, 0.0117], ["C", 0.8423, 0.5048, 0.0173], ["C", 0.9912, 0.8305, 0.0102], ["C", 0.006, 0.3419, 0.0132], ["Si", 0.1669, 0.6676, 0.0523], ["Si", 0.3348, 0.0002, 0.0509], ["Si", 0.1657, 0.1664, 0.0519], ["Si", 0.3331, 0.5005, 0.0519], ["Si", 0.5005, 0.8351, 0.0503], ["Si", 0.4992, 0.3343, 0.0514], ["Si", 0.6652, 0.666, 0.0517], ["Si", 0.8336, 0.0005, 0.0523], ["Si", 0.6655, 0.1686, 0.0513], ["Si", 0.8352, 0.5007, 0.0542], ["Si", 0.9979, 0.8324, 0.0508], ["Si", 0.002, 0.3355, 0.0522], ["C", 0.1667, 0.5, 0.0649], ["C", 0.3333, 0.8333, 0.0649], ["C", 0.1667, 1.0, 0.0649], ["C", 0.3333, 0.3333, 0.0649], ["C", 0.5, 0.6667, 0.0649], ["C", 0.5, 0.1667, 0.0649], ["C", 0.6667, 0.5, 0.0649], ["C", 0.8333, 0.8333, 0.0649], ["C", 0.6667, 1.0, 0.0649], ["C", 0.8333, 0.3333, 0.0649], ["C", 0.0, 0.6667, 0.0649], ["C", 0.0, 0.1667, 0.0649], ["Si", 0.1667, 0.5, 0.104], ["Si", 0.3333, 0.8333, 0.104], ["Si", 0.1667, 1.0, 0.104], ["Si", 0.3333, 0.3333, 0.104], ["Si", 0.5, 0.6667, 0.104], ["Si", 0.5, 0.1667, 0.104], ["Si", 0.6667, 0.5, 0.104], ["Si", 0.8333, 0.8333, 0.104], ["Si", 0.6667, 1.0, 0.104], ["Si", 0.8333, 0.3333, 0.104], ["Si", 0.0, 0.6667, 0.104], ["Si", 0.0, 0.1667, 0.104], ["C", 0.1667, 0.6667, 0.117], ["C", 0.3333, 0.0, 0.117], ["C", 0.1667, 0.1667, 0.117], ["C", 0.3333, 0.5, 0.117], ["C", 0.5, 0.8333, 0.117], ["C", 0.5, 0.3333, 0.117], ["C", 0.6667, 0.6667, 0.117], ["C", 0.8333, 0.0, 0.117], ["C", 0.6667, 0.1667, 0.117], ["C", 0.8333, 0.5, 0.117], ["C", 0.0, 0.8333, 0.117], ["C", 0.0, 0.3333, 0.117], ["Si", 0.1667, 0.6667, 0.156], ["Si", 0.3333, 0.0, 0.156], ["Si", 0.1667, 0.1667, 0.156], ["Si", 0.3333, 0.5, 0.156], ["Si", 0.5, 0.8333, 0.156], ["Si", 0.5, 0.3333, 0.156], ["Si", 0.6667, 0.6667, 0.156], ["Si", 0.8333, 0.0, 0.156], ["Si", 0.6667, 0.1667, 0.156], ["Si", 0.8333, 0.5, 0.156], ["Si", 0.0, 0.8333, 0.156], ["Si", 0.0, 0.3333, 0.156], ["C", 1.0, 0.5, 0.1689], ["C", 0.1667, 0.8333, 0.1689], ["C", 0.0, 0.0, 0.1689], ["C", 0.1667, 0.3333, 0.1689], ["C", 0.3333, 0.6667, 0.1689], ["C", 0.3333, 0.1667, 0.1689], ["C", 0.5, 0.5, 0.1689], ["C", 0.6667, 0.8333, 0.1689], ["C", 0.5, 1.0, 0.1689], ["C", 0.6667, 0.3333, 0.1689], ["C", 0.8333, 0.6667, 0.1689], ["C", 0.8333, 0.1667, 0.1689], ["Si", 1.0, 0.5, 0.208], ["Si", 0.1667, 0.8333, 0.208], ["Si", 0.0, 0.0, 0.208], ["Si", 0.1667, 0.3333, 0.208], ["Si", 0.3333, 0.6667, 0.208], ["Si", 0.3333, 0.1667, 0.208], ["Si", 0.5, 0.5, 0.208], ["Si", 0.6667, 0.8333, 0.208], ["Si", 0.5, 1.0, 0.208], ["Si", 0.6667, 0.3333, 0.208], ["Si", 0.8333, 0.6667, 0.208], ["Si", 0.8333, 0.1667, 0.208], ["C", 0.1667, 0.6667, 0.221], ["C", 0.3333, 0.0, 0.221], ["C", 0.1667, 0.1667, 0.221], ["C", 0.3333, 0.5, 0.221], ["C", 0.5, 0.8333, 0.221], ["C", 0.5, 0.3333, 0.221], ["C", 0.6667, 0.6667, 0.221], ["C", 0.8333, 0.0, 0.221], ["C", 0.6667, 0.1667, 0.221], ["C", 0.8333, 0.5, 0.221], ["C", 0.0, 0.8333, 0.221], ["C", 0.0, 0.3333, 0.221], ["H", 0.1667, 0.6667, 0.2431], ["H", 0.3333, 0.0, 0.2431], ["H", 0.1667, 0.1667, 0.2431], ["H", 0.3333, 0.5, 0.2431], ["H", 0.5, 0.8333, 0.2431], ["H", 0.5, 0.3333, 0.2431], ["H", 0.6667, 0.6667, 0.2431], ["H", 0.8333, 0.0, 0.2431], ["H", 0.6667, 0.1667, 0.2431], ["H", 0.8333, 0.5, 0.2431], ["H", 0.0, 0.8333, 0.2431], ["H", 0.0, 0.3333, 0.2431], ["O", 0.0522, 0.9564, 0.7299], ["N", 0.4532, 0.8861, 0.6482], ["O", 0.459, 0.4383, 0.8659], ["N", 0.5214, 0.3521, 0.6466], ["O", 0.065, 0.4155, 0.6606], ["N", 0.1579, 0.6834, 0.6485], ["Si", 0.5102, 0.8347, 0.8615], ["N", 0.099, 0.9296, 0.7821], ["N", 0.1597, 0.667, 0.9167], ["O", 0.7032, 0.6169, 0.8427], ["N", 0.8619, 0.6154, 0.8009], ["Si", 0.8325, 0.4918, 0.9484], ["N", 0.7147, 0.344, 0.5997], ["O", 0.3638, 0.7958, 0.7815], ["O", 0.9943, 0.5295, 0.9658], ["N", 0.1666, 0.3134, 0.6972], ["O", 0.2931, 0.1546, 0.8158], ["O", 0.6489, 0.373, 0.8876], ["O", 0.4673, 0.5169, 0.965], ["Si", 0.1801, 0.9797, 0.8139], ["O", 0.7779, 0.7898, 0.7258], ["Si", 0.8407, 0.5154, 0.6146], ["O", 0.9746, 0.0083, 0.6854], ["O", 0.1635, 0.3193, 0.5991], ["N", 0.7729, 0.9948, 0.6465], ["N", 0.1606, 0.9034, 0.8852], ["O", 0.0639, 0.0552, 0.8722], ["N", 0.7766, 0.3294, 0.9345], ["O", 0.6477, 0.645, 0.8968], ["Si", 0.7144, 0.2812, 0.9016], ["B", 0.6705, 0.6655, 0.6118], ["O", 0.8532, 0.605, 0.9245], ["Si", 0.4503, 0.3333, 0.7548], ["N", 0.7994, 0.2712, 0.7197], ["Si", 0.7284, 0.0919, 0.7206], ["B", 0.2298, 0.6817, 0.7729], ["O", 0.5186, 0.0469, 0.6003], ["Si", 0.6716, 0.339, 0.6578], ["O", 0.8851, 0.862, 0.9216], ["N", 0.5529, 0.0533, 0.9593], ["Si", 0.9901, 0.5704, 0.8085], ["Si", 0.9128, 0.9539, 0.716], ["N", 0.3728, 0.163, 0.8758], ["O", 0.2695, 0.8332, 0.6973], ["Si", 0.814, 0.7086, 0.9063], ["O", 0.2919, 0.6357, 0.6002], ["Si", 0.4541, 0.2886, 0.8108], ["N", 0.8009, 0.6411, 0.6021], ["Si", 0.2131, 0.0874, 0.8897], ["N", 0.7947, 0.8094, 0.7793], ["Si", 0.2627, 0.6082, 0.8993], ["N", 0.9037, 0.4852, 0.8386], ["Si", 0.1777, 0.1738, 0.9513], ["N", 0.1862, 0.3303, 0.9632], ["O", 0.137, 0.1818, 0.6452], ["N", 0.1283, 0.5925, 0.7927], ["Si", 0.2549, 0.8346, 0.899], ["O", 0.3474, 0.4691, 0.6525], ["N", 0.5767, 0.2722, 0.6883], ["O", 0.2614, 0.1982, 0.7472], ["O", 0.0097, 0.0381, 0.9638], ["N", 0.2351, 0.8484, 0.6022], ["Si", 0.1931, 0.6701, 0.7117], ["O", 0.8925, 0.7378, 0.8767], ["B", 0.4943, 0.0302, 0.9312], ["N", 0.7187, 0.8364, 0.9661], ["Si", 0.3719, 0.9624, 0.6261], ["Si", 0.4871, 0.0717, 0.7568], ["O", 0.8498, 0.3089, 0.8815], ["N", 0.589, 0.3382, 0.8333], ["O", 0.2042, 0.662, 0.7444], ["Si", 0.1255, 0.1539, 0.6776], ["Si", 0.6858, 0.1839, 0.6123], ["O", 0.307, 0.1598, 0.9666], ["Si", 0.7343, 0.1538, 0.945], ["N", 0.3428, 0.7638, 0.8791], ["O", 0.2879, 0.1634, 0.5991], ["N", 0.5455, 0.2487, 0.746], ["N", 0.6998, 0.8154, 0.5996], ["Si", 0.4104, 0.9095, 0.8072], ["O", 0.5906, 0.0189, 0.7434], ["Si", 0.1672, 0.6794, 0.9518], ["Si", 0.3142, 0.772, 0.6694], ["Si", 0.3201, 0.5, 0.9491], ["O", 0.8553, 0.0548, 0.7288], ["O", 0.6446, 0.6467, 0.6414], ["N", 0.7918, 0.054, 0.926], ["Si", 0.9836, 0.432, 0.8641], ["O", 0.3162, 0.9873, 0.7474], ["Si", 0.7513, 0.5092, 0.8295], ["Si", 0.1489, 0.1712, 0.6125], ["N", 0.1652, 0.8198, 0.9645], ["B", 0.6897, 0.0148, 0.9026], ["O", 0.8513, 0.1933, 0.97], ["O", 0.3578, 0.9492, 0.9227], ["B", 0.7762, 0.7912, 0.7531], ["N", 0.297, 0.6246, 0.69], ["O", 0.2701, 0.9006, 0.8221], ["O", 0.5092, 0.907, 0.8314], ["Si", 0.2243, 0.4592, 0.6743], ["N", 0.8435, 0.4845, 0.6503], ["N", 0.6117, 0.1023, 0.9102], ["Si", 0.5823, 0.6058, 0.8655], ["O", 0.4394, 0.4221, 0.7279], ["N", 0.7279, 0.4982, 0.9737], ["N", 0.6703, 0.1811, 0.6464], ["Si", 0.8181, 0.9669, 0.6167], ["Si", 0.4949, 0.4917, 0.6366], ["O", 0.7985, 0.1357, 0.5978], ["O", 0.187, 0.1469, 0.9194], ["Si", 0.6532, 0.2808, 0.718], ["Si", 0.6381, 0.009, 0.6593], ["O", 0.6423, 0.0029, 0.6929], ["Si", 0.0209, 0.8875, 0.865], ["N", 0.2873, 0.6297, 0.9651], ["N", 0.9881, 0.0259, 0.6018], ["N", 0.4761, 0.3964, 0.7857], ["Si", 0.5061, 0.3161, 0.8676], ["N", 0.0048, 0.5478, 0.6006], ["O", 0.4909, 0.0684, 0.7906], ["N", 0.0137, 0.8846, 0.8295], ["O", 0.0266, 0.5804, 0.6982], ["N", 0.5185, 0.5334, 0.6017], ["Si", 0.0129, 0.5358, 0.6652], ["Si", 0.2914, 0.2899, 0.7147], ["Si", 0.1714, 0.6725, 0.6139], ["Si", 0.9252, 0.8041, 0.7979], ["N", 0.6568, 0.9296, 0.8801], ["O", 0.5058, 0.6859, 0.8522], ["N", 0.3325, 0.0559, 0.6468], ["Si", 0.1785, 0.0096, 0.7521], ["Si", 0.8346, 0.9422, 0.9433], ["N", 0.2839, 0.169, 0.6911], ["Si", 0.413, 0.1971, 0.6672], ["N", 0.3181, 0.5109, 0.9149]]}, "structure_after_r2scan": {"lattice_angstrom": [[9.228, 5.328, 0.0], [-9.228, 5.328, 0.0], [0.0, 0.0, 48.426]], "sites_fractional": [["Si", 0.0009, 0.5063, 0.5652], ["Si", 0.1801, 0.8376, 0.5678], ["Si", 0.9959, 0.998, 0.5659], ["Si", 0.1662, 0.3317, 0.5656], ["Si", 0.3286, 0.6585, 0.5665], ["Si", 0.327, 0.1669, 0.5657], ["Si", 0.5006, 0.5, 0.5675], ["Si", 0.6689, 0.8247, 0.5657], ["Si", 0.5006, 0.0022, 0.5645], ["Si", 0.6728, 0.3362, 0.565], ["Si", 0.8299, 0.6632, 0.5669], ["Si", 0.8311, 0.1608, 0.5633], ["C", 0.1696, 0.6685, 0.5522], ["C", 0.3359, 0.0045, 0.5531], ["C", 0.1625, 0.1647, 0.5518], ["C", 0.3329, 0.4969, 0.5531], ["C", 0.4991, 0.8311, 0.5552], ["C", 0.4997, 0.3313, 0.5545], ["C", 0.6651, 0.6613, 0.5517], ["C", 0.831, 0.9958, 0.5517], ["C", 0.6667, 0.1659, 0.5519], ["C", 0.8345, 0.5017, 0.5517], ["C", 0.0039, 0.8325, 0.5556], ["C", 0.9987, 0.3337, 0.5541], ["Si", 0.1669, 0.6672, 0.5138], ["Si", 0.3333, 0.0007, 0.5139], ["Si", 0.1657, 0.1662, 0.5135], ["Si", 0.3335, 0.4994, 0.5142], ["Si", 0.4995, 0.8324, 0.5146], ["Si", 0.5, 0.3333, 0.5146], ["Si", 0.6663, 0.6653, 0.5138], ["Si", 0.833, 0.9988, 0.5134], ["Si", 0.6663, 0.1666, 0.5132], ["Si", 0.8334, 0.5009, 0.5135], ["Si", 0.0009, 0.8328, 0.515], ["Si", 0.0, 0.3337, 0.5141], ["C", 0.1667, 0.5, 0.501], ["C", 0.3333, 0.8333, 0.501], ["C", 0.1667, 1.0, 0.501], ["C", 0.3333, 0.3333, 0.501], ["C", 0.5, 0.6667, 0.501], ["C", 0.5, 0.1667, 0.501], ["C", 0.6667, 0.5, 0.501], ["C", 0.8333, 0.8333, 0.501], ["C", 0.6667, 1.0, 0.501], ["C", 0.8333, 0.3333, 0.501], ["C", 0.0, 0.6667, 0.501], ["C", 0.0, 0.1667, 0.501], ["Si", 0.1667, 0.5, 0.4619], ["Si", 0.3333, 0.8333, 0.4619], ["Si", 0.1667, 1.0, 0.4619], ["Si", 0.3333, 0.3333, 0.4619], ["Si", 0.5, 0.6667, 0.4619], ["Si", 0.5, 0.1667, 0.4619], ["Si", 0.6667, 0.5, 0.4619], ["Si", 0.8333, 0.8333, 0.4619], ["Si", 0.6667, 1.0, 0.4619], ["Si", 0.8333, 0.3333, 0.4619], ["Si", 0.0, 0.6667, 0.4619], ["Si", 0.0, 0.1667, 0.4619], ["C", 0.1667, 0.6667, 0.4489], ["C", 0.3333, 0.0, 0.4489], ["C", 0.1667, 0.1667, 0.4489], ["C", 0.3333, 0.5, 0.4489], ["C", 0.5, 0.8333, 0.4489], ["C", 0.5, 0.3333, 0.4489], ["C", 0.6667, 0.6667, 0.4489], ["C", 0.8333, 0.0, 0.4489], ["C", 0.6667, 0.1667, 0.4489], ["C", 0.8333, 0.5, 0.4489], ["C", 0.0, 0.8333, 0.4489], ["C", 0.0, 0.3333, 0.4489], ["Si", 0.1667, 0.6667, 0.4099], ["Si", 0.3333, 0.0, 0.4099], ["Si", 0.1667, 0.1667, 0.4099], ["Si", 0.3333, 0.5, 0.4099], ["Si", 0.5, 0.8333, 0.4099], ["Si", 0.5, 0.3333, 0.4099], ["Si", 0.6667, 0.6667, 0.4099], ["Si", 0.8333, 0.0, 0.4099], ["Si", 0.6667, 0.1667, 0.4099], ["Si", 0.8333, 0.5, 0.4099], ["Si", 0.0, 0.8333, 0.4099], ["Si", 0.0, 0.3333, 0.4099], ["C", 1.0, 0.5, 0.397], ["C", 0.1667, 0.8333, 0.397], ["C", 0.0, 0.0, 0.397], ["C", 0.1667, 0.3333, 0.397], ["C", 0.3333, 0.6667, 0.397], ["C", 0.3333, 0.1667, 0.397], ["C", 0.5, 0.5, 0.397], ["C", 0.6667, 0.8333, 0.397], ["C", 0.5, 1.0, 0.397], ["C", 0.6667, 0.3333, 0.397], ["C", 0.8333, 0.6667, 0.397], ["C", 0.8333, 0.1667, 0.397], ["Si", 1.0, 0.5, 0.3579], ["Si", 0.1667, 0.8333, 0.3579], ["Si", 0.0, 0.0, 0.3579], ["Si", 0.1667, 0.3333, 0.3579], ["Si", 0.3333, 0.6667, 0.3579], ["Si", 0.3333, 0.1667, 0.3579], ["Si", 0.5, 0.5, 0.3579], ["Si", 0.6667, 0.8333, 0.3579], ["Si", 0.5, 1.0, 0.3579], ["Si", 0.6667, 0.3333, 0.3579], ["Si", 0.8333, 0.6667, 0.3579], ["Si", 0.8333, 0.1667, 0.3579], ["C", 0.1667, 0.6667, 0.3449], ["C", 0.3333, 0.0, 0.3449], ["C", 0.1667, 0.1667, 0.3449], ["C", 0.3333, 0.5, 0.3449], ["C", 0.5, 0.8333, 0.3449], ["C", 0.5, 0.3333, 0.3449], ["C", 0.6667, 0.6667, 0.3449], ["C", 0.8333, 0.0, 0.3449], ["C", 0.6667, 0.1667, 0.3449], ["C", 0.8333, 0.5, 0.3449], ["C", 0.0, 0.8333, 0.3449], ["C", 0.0, 0.3333, 0.3449], ["H", 0.1667, 0.6667, 0.3228], ["H", 0.3333, 0.0, 0.3228], ["H", 0.1667, 0.1667, 0.3228], ["H", 0.3333, 0.5, 0.3228], ["H", 0.5, 0.8333, 0.3228], ["H", 0.5, 0.3333, 0.3228], ["H", 0.6667, 0.6667, 0.3228], ["H", 0.8333, 0.0, 0.3228], ["H", 0.6667, 0.1667, 0.3228], ["H", 0.8333, 0.5, 0.3228], ["H", 0.0, 0.8333, 0.3228], ["H", 0.0, 0.3333, 0.3228], ["Si", 0.0015, 0.5041, 0.0026], ["Si", 0.165, 0.8314, 0.9982], ["Si", 0.9945, 0.9995, 0.0005], ["Si", 0.168, 0.3321, 0.9995], ["Si", 0.3278, 0.663, 0.9996], ["Si", 0.33, 0.1634, 0.0002], ["Si", 0.4926, 0.5027, 0.9983], ["Si", 0.6729, 0.8328, 0.999], ["Si", 0.5076, 0.0076, 0.9957], ["Si", 0.6743, 0.3573, 0.0012], ["Si", 0.816, 0.6434, 0.0003], ["Si", 0.836, 0.1717, 0.003], ["C", 0.1671, 0.669, 0.014], ["C", 0.3363, 0.9999, 0.0111], ["C", 0.1635, 0.1634, 0.0133], ["C", 0.33, 0.4993, 0.0135], ["C", 0.5014, 0.8352, 0.0099], ["C", 0.4956, 0.3351, 0.0116], ["C", 0.6607, 0.6609, 0.0131], ["C", 0.8329, 0.0024, 0.0142], ["C", 0.6671, 0.1757, 0.0116], ["C", 0.8414, 0.5016, 0.0174], ["C", 0.9917, 0.8278, 0.0101], ["C", 0.0048, 0.3379, 0.0132], ["Si", 0.1668, 0.667, 0.0523], ["Si", 0.3345, 0.9994, 0.051], ["Si", 0.1658, 0.1661, 0.0521], ["Si", 0.3328, 0.4998, 0.0519], ["Si", 0.5001, 0.8339, 0.0506], ["Si", 0.4989, 0.3336, 0.0515], ["Si", 0.6652, 0.6655, 0.0518], ["Si", 0.8334, 0.9999, 0.0524], ["Si", 0.6657, 0.1685, 0.0514], ["Si", 0.8353, 0.5004, 0.0542], ["Si", 0.9977, 0.8315, 0.051], ["Si", 0.002, 0.335, 0.0523], ["C", 0.1667, 0.5, 0.0649], ["C", 0.3333, 0.8333, 0.0649], ["C", 0.1667, 1.0, 0.0649], ["C", 0.3333, 0.3333, 0.0649], ["C", 0.5, 0.6667, 0.0649], ["C", 0.5, 0.1667, 0.0649], ["C", 0.6667, 0.5, 0.0649], ["C", 0.8333, 0.8333, 0.0649], ["C", 0.6667, 1.0, 0.0649], ["C", 0.8333, 0.3333, 0.0649], ["C", 0.0, 0.6667, 0.0649], ["C", 0.0, 0.1667, 0.0649], ["Si", 0.1667, 0.5, 0.104], ["Si", 0.3333, 0.8333, 0.104], ["Si", 0.1667, 1.0, 0.104], ["Si", 0.3333, 0.3333, 0.104], ["Si", 0.5, 0.6667, 0.104], ["Si", 0.5, 0.1667, 0.104], ["Si", 0.6667, 0.5, 0.104], ["Si", 0.8333, 0.8333, 0.104], ["Si", 0.6667, 1.0, 0.104], ["Si", 0.8333, 0.3333, 0.104], ["Si", 0.0, 0.6667, 0.104], ["Si", 0.0, 0.1667, 0.104], ["C", 0.1667, 0.6667, 0.117], ["C", 0.3333, 0.0, 0.117], ["C", 0.1667, 0.1667, 0.117], ["C", 0.3333, 0.5, 0.117], ["C", 0.5, 0.8333, 0.117], ["C", 0.5, 0.3333, 0.117], ["C", 0.6667, 0.6667, 0.117], ["C", 0.8333, 0.0, 0.117], ["C", 0.6667, 0.1667, 0.117], ["C", 0.8333, 0.5, 0.117], ["C", 0.0, 0.8333, 0.117], ["C", 0.0, 0.3333, 0.117], ["Si", 0.1667, 0.6667, 0.156], ["Si", 0.3333, 0.0, 0.156], ["Si", 0.1667, 0.1667, 0.156], ["Si", 0.3333, 0.5, 0.156], ["Si", 0.5, 0.8333, 0.156], ["Si", 0.5, 0.3333, 0.156], ["Si", 0.6667, 0.6667, 0.156], ["Si", 0.8333, 0.0, 0.156], ["Si", 0.6667, 0.1667, 0.156], ["Si", 0.8333, 0.5, 0.156], ["Si", 0.0, 0.8333, 0.156], ["Si", 0.0, 0.3333, 0.156], ["C", 1.0, 0.5, 0.1689], ["C", 0.1667, 0.8333, 0.1689], ["C", 0.0, 0.0, 0.1689], ["C", 0.1667, 0.3333, 0.1689], ["C", 0.3333, 0.6667, 0.1689], ["C", 0.3333, 0.1667, 0.1689], ["C", 0.5, 0.5, 0.1689], ["C", 0.6667, 0.8333, 0.1689], ["C", 0.5, 1.0, 0.1689], ["C", 0.6667, 0.3333, 0.1689], ["C", 0.8333, 0.6667, 0.1689], ["C", 0.8333, 0.1667, 0.1689], ["Si", 1.0, 0.5, 0.208], ["Si", 0.1667, 0.8333, 0.208], ["Si", 0.0, 0.0, 0.208], ["Si", 0.1667, 0.3333, 0.208], ["Si", 0.3333, 0.6667, 0.208], ["Si", 0.3333, 0.1667, 0.208], ["Si", 0.5, 0.5, 0.208], ["Si", 0.6667, 0.8333, 0.208], ["Si", 0.5, 1.0, 0.208], ["Si", 0.6667, 0.3333, 0.208], ["Si", 0.8333, 0.6667, 0.208], ["Si", 0.8333, 0.1667, 0.208], ["C", 0.1667, 0.6667, 0.221], ["C", 0.3333, 0.0, 0.221], ["C", 0.1667, 0.1667, 0.221], ["C", 0.3333, 0.5, 0.221], ["C", 0.5, 0.8333, 0.221], ["C", 0.5, 0.3333, 0.221], ["C", 0.6667, 0.6667, 0.221], ["C", 0.8333, 0.0, 0.221], ["C", 0.6667, 0.1667, 0.221], ["C", 0.8333, 0.5, 0.221], ["C", 0.0, 0.8333, 0.221], ["C", 0.0, 0.3333, 0.221], ["H", 0.1667, 0.6667, 0.2431], ["H", 0.3333, 0.0, 0.2431], ["H", 0.1667, 0.1667, 0.2431], ["H", 0.3333, 0.5, 0.2431], ["H", 0.5, 0.8333, 0.2431], ["H", 0.5, 0.3333, 0.2431], ["H", 0.6667, 0.6667, 0.2431], ["H", 0.8333, 0.0, 0.2431], ["H", 0.6667, 0.1667, 0.2431], ["H", 0.8333, 0.5, 0.2431], ["H", 0.0, 0.8333, 0.2431], ["H", 0.0, 0.3333, 0.2431], ["O", 0.0563, 0.9349, 0.7296], ["N", 0.4552, 0.8765, 0.6482], ["O", 0.459, 0.417, 0.8669], ["N", 0.5271, 0.3456, 0.6474], ["O", 0.0672, 0.4011, 0.6607], ["N", 0.1618, 0.6714, 0.6485], ["Si", 0.5027, 0.8119, 0.862], ["N", 0.1032, 0.9083, 0.782], ["N", 0.153, 0.6523, 0.9164], ["O", 0.7041, 0.5942, 0.8446], ["N", 0.8675, 0.597, 0.8029], ["Si", 0.8306, 0.4822, 0.9487], ["N", 0.7167, 0.3379, 0.5999], ["O", 0.3633, 0.7692, 0.782], ["O", 0.9927, 0.523, 0.9658], ["N", 0.1689, 0.2959, 0.6973], ["O", 0.2995, 0.1331, 0.817], ["O", 0.6585, 0.3614, 0.8869], ["O", 0.4671, 0.5137, 0.9649], ["Si", 0.1838, 0.9595, 0.8138], ["O", 0.786, 0.7632, 0.725], ["Si", 0.843, 0.5094, 0.6145], ["O", 0.9807, 0.9883, 0.6848], ["O", 0.1653, 0.3139, 0.5994], ["N", 0.7781, 0.9854, 0.647], ["N", 0.1657, 0.894, 0.8849], ["O", 0.0694, 0.0461, 0.8718], ["N", 0.7737, 0.3175, 0.9355], ["O", 0.6488, 0.6297, 0.898], ["Si", 0.7195, 0.2699, 0.9025], ["B", 0.6718, 0.6594, 0.612], ["O", 0.8567, 0.5911, 0.9236], ["Si", 0.4522, 0.3089, 0.7549], ["N", 0.8016, 0.2476, 0.7205], ["Si", 0.7294, 0.0689, 0.7208], ["B", 0.2291, 0.6561, 0.7731], ["O", 0.5202, 0.0413, 0.6003], ["Si", 0.6786, 0.3304, 0.6579], ["O", 0.886, 0.8479, 0.9235], ["N", 0.5529, 0.0429, 0.9594], ["Si", 0.9959, 0.5514, 0.8099], ["Si", 0.9167, 0.9298, 0.7153], ["N", 0.3781, 0.1506, 0.8794], ["O", 0.2739, 0.8166, 0.6977], ["Si", 0.8165, 0.698, 0.9071], ["O", 0.2932, 0.6299, 0.5998], ["Si", 0.4593, 0.2676, 0.811], ["N", 0.8013, 0.6347, 0.6023], ["Si", 0.2126, 0.0763, 0.8908], ["N", 0.8, 0.7874, 0.7785], ["Si", 0.2451, 0.5824, 0.8982], ["N", 0.9128, 0.4687, 0.8405], ["Si", 0.1762, 0.1677, 0.9517], ["N", 0.1861, 0.3239, 0.9633], ["O", 0.1425, 0.1694, 0.6453], ["N", 0.1266, 0.5653, 0.7926], ["Si", 0.2546, 0.818, 0.899], ["O", 0.3481, 0.4542, 0.6522], ["N", 0.5863, 0.2649, 0.6887], ["O", 0.2631, 0.1755, 0.7473], ["O", 0.0074, 0.0316, 0.9641], ["N", 0.2376, 0.842, 0.6024], ["Si", 0.1973, 0.6527, 0.7119], ["O", 0.8946, 0.7354, 0.8774], ["B", 0.4935, 0.0156, 0.9317], ["N", 0.7139, 0.8307, 0.9662], ["Si", 0.3764, 0.953, 0.6256], ["Si", 0.4906, 0.0481, 0.7569], ["O", 0.8611, 0.2968, 0.8843], ["N", 0.5923, 0.3175, 0.8341], ["O", 0.205, 0.6397, 0.7445], ["Si", 0.1296, 0.1369, 0.6775], ["Si", 0.6878, 0.1777, 0.6123], ["O", 0.3032, 0.15, 0.9666], ["Si", 0.7337, 0.1425, 0.9459], ["N", 0.3352, 0.7425, 0.8786], ["O", 0.289, 0.1566, 0.5991], ["N", 0.5473, 0.2246, 0.7458], ["N", 0.7007, 0.8102, 0.5997], ["Si", 0.4107, 0.885, 0.8072], ["O", 0.5936, 0.9938, 0.7439], ["Si", 0.1627, 0.6685, 0.9516], ["Si", 0.3175, 0.7569, 0.6695], ["Si", 0.3185, 0.4932, 0.9491], ["O", 0.8532, 0.0258, 0.7279], ["O", 0.6453, 0.6394, 0.6417], ["N", 0.7925, 0.0422, 0.9261], ["Si", 0.9925, 0.4246, 0.8673], ["O", 0.3197, 0.9652, 0.7474], ["Si", 0.756, 0.4904, 0.831], ["Si", 0.1506, 0.1653, 0.6124], ["N", 0.1585, 0.8101, 0.9641], ["B", 0.6894, 0.0018, 0.9034], ["O", 0.8518, 0.1819, 0.9701], ["O", 0.3582, 0.9279, 0.9231], ["B", 0.7827, 0.7653, 0.7523], ["N", 0.2997, 0.6081, 0.6898], ["O", 0.2702, 0.8764, 0.8219], ["O", 0.5093, 0.8832, 0.8315], ["Si", 0.2258, 0.4421, 0.6744], ["N", 0.849, 0.4759, 0.6502], ["N", 0.612, 0.0896, 0.9103], ["Si", 0.5825, 0.5845, 0.867], ["O", 0.441, 0.4006, 0.7284], ["N", 0.7285, 0.495, 0.9735], ["N", 0.6757, 0.172, 0.6464], ["Si", 0.8206, 0.9622, 0.6165], ["Si", 0.4976, 0.483, 0.6366], ["O", 0.798, 0.1269, 0.5978], ["O", 0.1808, 0.1345, 0.9198], ["Si", 0.6584, 0.2609, 0.7183], ["Si", 0.6419, 0.9992, 0.6593], ["O", 0.6393, 0.987, 0.6927], ["Si", 0.0252, 0.8782, 0.8645], ["N", 0.2853, 0.6234, 0.9648], ["N", 0.9897, 0.0221, 0.6016], ["N", 0.4796, 0.3732, 0.7857], ["Si", 0.5116, 0.2985, 0.8681], ["N", 0.0064, 0.544, 0.6004], ["O", 0.4929, 0.0435, 0.7907], ["N", 0.0171, 0.8692, 0.8293], ["O", 0.0306, 0.5649, 0.6983], ["N", 0.5202, 0.5259, 0.6019], ["Si", 0.0175, 0.5235, 0.6651], ["Si", 0.2921, 0.271, 0.7152], ["Si", 0.173, 0.6652, 0.6137], ["Si", 0.9294, 0.7843, 0.7977], ["N", 0.6495, 0.9166, 0.8806], ["O", 0.5088, 0.6678, 0.8539], ["N", 0.347, 0.054, 0.6465], ["Si", 0.1818, 0.987, 0.7519], ["Si", 0.8385, 0.9338, 0.9443], ["N", 0.2882, 0.1525, 0.6914], ["Si", 0.4216, 0.1906, 0.6682], ["N", 0.3114, 0.497, 0.9148]]}, "definitions": "The barrier for holes is the channel's valence edge less the insulator's, and that for electrons is the insulator's conduction edge less the channel's. By our own rule, the glass's valence edge passes over one filled level for every 20 anions, which in oxides usually puts it 0.2 to 0.7 eV under the highest, and with nitrogen can put it further. Its conduction edge passes over up to as many empty levels that are spread over fewer than ten atoms.", "run_times": ["r²SCAN and HSE06 on the channel's crystal (8 atoms): 8 s on 16 vCPUs (Intel Xeon).", "melt, quench and vibrations of the glass with PET-MAD, 6 runs (128 atoms): 1,147 to 2,324 s each on 4 vCPUs (AMD EPYC, Intel Xeon).", "r²SCAN relaxation of the glass in the DFT code, 6 runs (128 atoms): 205 to 274 s each on 16 vCPUs (AMD EPYC, Intel Xeon).", "levels of the glass in the DFT code, once with HSE06 and twice with dielectric-dependent PBE0, 6 runs (128 atoms): 194 to 279 s each on 16 vCPUs (AMD EPYC, Intel Xeon).", "melt and quench of the insulator on the channel with PET-MAD, 10 runs (303 atoms): 920 to 2,549 s each on 16 vCPUs (AMD EPYC, Intel Xeon).", "r²SCAN relaxation of the stack in the DFT code, 10 runs (399 atoms): 136 to 517 s each on 16 vCPUs (AMD EPYC, Intel Xeon)."]}